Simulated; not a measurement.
{"film": "amorphous In–Ga–Sn oxide (In:Ga:Sn = 1:1:1)", "defect": "an oxygen vacancy", "series": "Oxygen vacancies in amorphous In–Ga–Sn oxide (In:Ga:Sn = 1:1:1), from site to site", "method": "Plane-wave PAW DFT in our DFT code, at the one k-point (¼, ¼, ¼) and at the film's own fixed lattice. r²SCAN found the structures, with the middle of a smooth cutoff at 330 eV in the searches and then at 540 eV. HSE06, DD-PBE0 and HISS are single points at those structures, at 510 eV. DD-PBE0 has 1/ε∞ = 0.269 of exact exchange, by the film's calculated ε∞, and HISS is a double range-separated hybrid. An even number of electrons was relaxed without spin, and then tested for a lower magnetic state in r²SCAN, but in the hybrids only at saddles with a narrow gap. \"HSE06, relaxed\" is no single point, but has each structure converged again in HSE06. At each charge DFT relaxed starting structures about the site, and for a full shell that stayed there a learned potential proposed more. The lowest form at the site was taken, which needn't be the lowest in the cell. Where hops were searched, it then settled, step by step, into any lower minimum that it reaches with its electrons kept, either over less than 0.2 eV or, if that minimum is no hop away, by a way no higher than its lowest hop. Values are for the settled form unless they say otherwise. A vacancy lies at that O site of the perfect film which is left over when all O are matched to those by the least movement, so it can move while trapped electrons stay on some of the same metals. An ionised one often settles at another site, and its main level then includes that move. Annealing, which wasn't done, would let an ionised one find lower sites and the glass close up further about it, and so raise its levels. Where no other start held two electrons, some moved metals or an O by 1 to 3 Å to make room for them, and how fast such a form arises is unknown. A hop moves an O or H by over 1.5 Å to another site, or changes what an H is bonded to. It keeps any trapped electrons at every minimum and saddle on its way, and in r²SCAN has a barrier back of at least 0.15 eV. Its barrier is r²SCAN's highest saddle over the start, with no zero-point energy or correction for images. Where it has several, those within 0.1 eV of that one were tested too, and some lower ones, as where its prefactor is large. Its rate adds the waiting time over any of them that lengthens the wait by a quarter or more in some method. An untested one may still be the slowest. A rate is along that one way, and counts no time in any minimum but the start. A hop's end may fall further. A single hop may be undone, so these aren't the activation energies of diffusion. Climbing-image nudged elastic bands (NEBs) ran towards the likeliest neighbouring minima. A saddle was sought at each hump, and any that converged was relaxed down both sides, until saddles, or NEBs with no hump, joined the two ends, or a few rounds had run. The lowest hops found are given, with each sort of end in turn. Rates are from harmonic transition-state theory with quantum modes and no thermal expansion, times Skodje and Truhlar's tunnelling factor for a parabolic barrier. A prefactor is one saddle's rate divided by exp(−barrier/kT), so it includes the zero-point energy, which the barrier leaves out. Every method's rate has r²SCAN's prefactor, in which any other mode within 15 cm⁻¹ of zero counts as 15. The modes are the whole cell's, at the lower cutoff. Structures and charges are r²SCAN's. A metal counts as bonded to O and to H within 2.65 and 2.45 Å for In, 2.35 and 2.2 Å for Ga and 2.6 and 2.35 Å for Sn. A bond to O is broken or made if it passes that by 0.15 Å on both sides. Coordinates are in Å from the O, the vacant site, the H or the middle of two H.", "film's_making": "The film is modelled by 6 cubic and periodic cells of 152 atoms, with no surface and no hydrogen of their own. They're fully oxidised (In at +3, Ga at +3, Sn at +4), so no cation dopes them, and they have no carriers. A learned potential cooled each from a melt, at 30 K/ps from 1,900 to 700 K, at no pressure. Its cations began mixed at random, and cells so small can't show whether they would separate. r²SCAN relaxed the cells to zero pressure, though a cube keeps a shear stress, mostly of 1 to 2 GPa, and aged them: it put a vacancy (neutral, and +2) or a proton at each O, or a hydride beside each metal atom, relaxed, undid that and relaxed again, and kept forms that were over 0.04 eV lower with no O–O or metal–metal bond. A wider search can still find lower ones. A sputtered or ALD film isn't made so, and its structure may differ.", "known_errors": "A random sample of defects was repeated, across some tens of amorphous oxides of In or Sn with various other cations. At the same structures, 55 r²SCAN barriers differed in VASP by 0.04 eV (root mean square; 5% of their mean). Against the RPA at the same structures, 227 barriers differed by 14% of their mean in r²SCAN, 8% in HSE06, 7% in DD-PBE0 and 18% in HISS (root mean squares). On average r²SCAN's were 7% lower, and HISS's 7% higher. The following tests are of the same methods in amorphous In–Ga–Zn oxides, and not in this film. At 34 sites r²SCAN's search was repeated with twice the effort and another seed. Of their 50 lowest barriers, 37 stayed within 0.05 eV. The rest moved by a median of 24%, and three several-fold, mostly as the defect began in another form. At the full cutoff and with opposite finite differences, 12 hops' r²SCAN prefactors moved by 0.08 of a decade (root mean square; 20%), but the harmonic approximation itself wasn't tested. Converged again in cells eight times as large, in r²SCAN at the lower cutoff, 61 barriers moved by 0.10 eV (root mean square; 12% of their mean), and most where the defect rearranges the film widely. Nine more had saddles whose filled level lay over r²SCAN's conduction edge or within 0.3 eV of it, and at least four of those ionised. Even with their electrons kept at the defect, the nine fell by 25% on average (17% in HSE06 at those structures), and two by over 75%. ", "lab_check": "Nothing that this method gives for defects in this film has been checked against measurements. Against six measured amorphous oxides with Sn or Mg, HSE06's gaps were on average 31% too narrow, and HISS's and DD-PBE0's 12 and 15% off (root mean squares). What follows is of the same method in oxides of In, Ga and Zn alone. We found no measured barrier or rate that is known to be this defect's, so these values are unchecked. Models of films' anneals and transistors' drift that were built on like calculations have missed their tests against measurements.", "cell": {"atoms": "In19 Ga19 Sn19 O95", "side_Å": 12.55, "film's_density_g/cm³": 6.24}, "site": "cell 2, site 86 (In2Sn), an O that was chosen at random, apart from its cell's others, but its defect then led to a lower form of the cell, in which it needn't be a typical one", "charges": [{"charge": "+2", "start": {"vacant_O_site_in_the_perfect_film,_which_isn't_the_chosen_one": {"its_metals_(and_how_many_O_each_has)": "Ga at 1.84 Å (4 O), Ga at 2.07 Å (5 O), In at 2.10 Å (4 O), In at 2.52 Å (6 O)", "Bader_charge_e": -1.3, "electron's_potential_energy_over_the_mean_at_O_eV": 0.02}}, "search": "18 relaxations at neighbouring places, 33 NEBs and 32 saddles", "hops": [{"hop": "the vacancy moves", "saddles_on_the_way": 3, "at_the_highest": "a rearrangement on the way", "film's_change": {"furthest_move": "O by 1.52 Å", "move_over_0.5_Å": "9 O, 3 Ga, 1 Sn and 1 In", "bonds_broken": "2 In–O, 2 Ga–O and 3 Sn–O", "bonds_made": "1 In–O, 4 Ga–O and 2 Sn–O"}, "saddle": {"its_unstable_mode_moves_most": "O", "moving_O's_metals": "In at 2.12 Å (5 O), In at 2.17 Å (6 O)", "atoms_within_3.5_Å_of_the_moving_O_xyz": "O 0.00 0.00 0.00; In 0.34 -1.96 -0.71; In 0.08 2.10 0.52; Ga -0.93 -0.27 2.44; Sn 0.85 0.91 -2.43; O 1.53 1.14 2.10; O -1.99 2.02 -0.30; O 1.49 -1.00 -2.28; O 2.65 1.20 -1.50; O -0.88 1.94 2.49; O -2.73 -0.27 1.83; O 0.39 2.76 -1.79; O -0.60 -2.15 2.54; O 1.67 -2.90 0.61", "imaginary_wavenumber_cm⁻¹": 227}, "end": {"metals_about_the_emptied_site": "In2Sn"}, "end_over_the_start_eV": {"r²SCAN": 0.84, "HSE06": 0.89, "DD-PBE0": 0.91, "HISS": 1.04, "HSE06, relaxed": 0.89}, "barrier_eV": {"r²SCAN": 1.04, "HSE06": 1.12, "DD-PBE0": 1.14, "HISS": 1.25, "HSE06, relaxed": 1.13}, "barrier's_range_across_methods": {"eV": 0.2, "percent_of_their_mean": 18}, "repeats": [{"method": "Exact exchange with RPA correlation in our DFT code, on r²SCAN's orbitals, with a screening cutoff of 200 eV and at the same k-point and structures. The program warns of so coarse a mesh, but in one InGaZnO₄ cell a 2×2×2 one moved a level and two barriers by under 0.01 eV (about 1% of a barrier).", "barrier_eV": 1.12}], "zero-point_change_eV": -0.05, "other_saddles_that_slow_it": [{"over_r²SCAN's_highest_eV": {"r²SCAN": -0.17, "HSE06": -0.21, "DD-PBE0": -0.21, "HISS": -0.23}, "imaginary_wavenumber_cm⁻¹": 82, "zero-point_change_eV": -0.03, "prefactor_THz": {"100 °C": 15.0, "250 °C": 15.0, "400 °C": 14.0}}], "rates": {"100 °C": {"prefactor_THz": 170.0, "log10_of_the_rate_per_second": {"r²SCAN": 0.1, "HSE06": -0.9, "DD-PBE0": -1.2, "HISS": -2.7, "HSE06, relaxed": -1.0}, "range_in_decades": 2.7}, "250 °C": {"prefactor_THz": 150.0, "log10_of_the_rate_per_second": {"r²SCAN": 4.0, "HSE06": 3.3, "DD-PBE0": 3.1, "HISS": 2.1, "HSE06, relaxed": 3.3}, "range_in_decades": 1.9}, "400 °C": {"prefactor_THz": 140.0, "log10_of_the_rate_per_second": {"r²SCAN": 6.1, "HSE06": 5.7, "DD-PBE0": 5.5, "HISS": 4.7, "HSE06, relaxed": 5.6}, "range_in_decades": 1.4}}, "notes": ["Its rates count the other saddle given too, while the barrier and the prefactor beside them are those of r²SCAN's highest alone. A height over it is from single points at both saddles, as the search left them, with spin tested only at a narrow gap. Relaxed HSE06 takes HSE06's."]}, {"hop": "the vacancy moves", "saddles_on_the_way": 3, "film's_change": {"furthest_move": "O by 2.52 Å", "move_over_0.5_Å": "5 O, 3 Ga and 2 In", "bonds_broken": "2 In–O, 3 Ga–O and 1 Sn–O", "bonds_made": "2 In–O, 2 Ga–O and 2 Sn–O"}, "saddle": {"its_unstable_mode_moves_most": "O", "moving_O's_metals": "Ga at 1.83 Å (4 O), Sn at 2.14 Å (6 O), In at 2.40 Å (5 O)", "atoms_within_3.5_Å_of_the_moving_O_xyz": "O 0.00 0.00 0.00; Ga -0.42 -0.67 -1.65; Sn 1.77 0.82 0.87; In -1.29 0.07 2.02; O 0.04 1.80 1.68; O -2.23 -0.67 -1.17; O 2.17 1.35 -1.15; O 2.36 -1.04 1.11; Sn -0.49 2.79 -0.02; O 0.21 0.36 -3.12; O -2.45 -1.62 1.59; O 0.10 -0.96 3.21; O -0.77 -2.37 -2.39", "imaginary_wavenumber_cm⁻¹": 93}, "end": {"metals_about_the_emptied_site": "InGaSn"}, "end_over_the_start_eV": {"r²SCAN": 1.12, "HSE06": 1.08, "DD-PBE0": 1.06, "HISS": 1.0, "HSE06, relaxed": 1.1}, "barrier_eV": {"r²SCAN": 1.5, "HSE06": 1.53, "DD-PBE0": 1.54, "HISS": 1.57, "HSE06, relaxed": 1.56}, "barrier's_range_across_methods": {"eV": 0.06, "percent_of_their_mean": 4}, "zero-point_change_eV": -0.01, "rates": {"100 °C": {"prefactor_THz": 8.1, "log10_of_the_rate_per_second": {"r²SCAN": -7.4, "HSE06": -7.8, "DD-PBE0": -7.9, "HISS": -8.2, "HSE06, relaxed": -8.1}, "range_in_decades": 0.9}, "250 °C": {"prefactor_THz": 8.6, "log10_of_the_rate_per_second": {"r²SCAN": -1.5, "HSE06": -1.8, "DD-PBE0": -1.9, "HISS": -2.1, "HSE06, relaxed": -2.1}, "range_in_decades": 0.6}, "400 °C": {"prefactor_THz": 8.8, "log10_of_the_rate_per_second": {"r²SCAN": 1.7, "HSE06": 1.5, "DD-PBE0": 1.4, "HISS": 1.2, "HSE06, relaxed": 1.3}, "range_in_decades": 0.5}}}, {"hop": "the vacancy moves", "saddles_on_the_way": 1, "film's_change": {"furthest_move": "O by 1.84 Å", "move_over_0.5_Å": "4 O, 2 Ga and 1 Sn", "bonds_broken": "1 In–O and 3 Ga–O", "bonds_made": "2 In–O and 3 Ga–O"}, "saddle": {"its_unstable_mode_moves_most": "O", "moving_O's_metals": "Ga at 1.81 Å (4 O), In at 2.10 Å (6 O)", "atoms_within_3.5_Å_of_the_moving_O_xyz": "O 0.00 0.00 0.00; Ga -1.76 0.15 0.40; In 1.78 1.10 0.16; Ga 0.35 -0.94 2.14; O -1.50 -1.12 1.78; O 2.26 -0.71 -1.06; O 0.73 1.19 2.20; O -2.21 1.69 1.37; O -3.07 -0.59 -0.71", "imaginary_wavenumber_cm⁻¹": 169}, "end": {"metals_about_the_emptied_site": "In2Ga"}, "end_over_the_start_eV": {"r²SCAN": 2.0, "HSE06": 1.84, "DD-PBE0": 1.82, "HISS": 1.69, "HSE06, relaxed": 1.85}, "barrier_eV": {"r²SCAN": 2.29, "HSE06": 2.22, "DD-PBE0": 2.22, "HISS": 2.24, "HSE06, relaxed": 2.24}, "barrier's_range_across_methods": {"eV": 0.06, "percent_of_their_mean": 3}, "zero-point_change_eV": 0.03, "rates": {"100 °C": {"prefactor_THz": 5.2, "log10_of_the_rate_per_second": {"r²SCAN": -18.2, "HSE06": -17.3, "DD-PBE0": -17.3, "HISS": -17.5, "HSE06, relaxed": -17.5}, "range_in_decades": 0.9}, "250 °C": {"prefactor_THz": 6.5, "log10_of_the_rate_per_second": {"r²SCAN": -9.2, "HSE06": -8.6, "DD-PBE0": -8.6, "HISS": -8.8, "HSE06, relaxed": -8.7}, "range_in_decades": 0.6}, "400 °C": {"prefactor_THz": 7.1, "log10_of_the_rate_per_second": {"r²SCAN": -4.3, "HSE06": -3.8, "DD-PBE0": -3.8, "HISS": -3.9, "HSE06, relaxed": -3.9}, "range_in_decades": 0.5}}}]}, {"charge": "0", "start": {"vacant_O_site_in_the_perfect_film": {"its_metals_(and_how_many_O_each_has)": "Sn at 1.99 Å (6 O), In at 2.08 Å (4 O), In at 2.18 Å (6 O)", "Bader_charge_e": -1.26, "electron's_potential_energy_over_the_mean_at_O_eV": 0.12}, "trapped_electrons": {"of_the_highest_filled_level": "Sn with 5 O has 19% (and gains 0.71 e), In with 4 O has 13% (and gains 0.36 e)", "closest_of_those_metals": "Sn–In at 2.93 Å, against 3.53 in the perfect film"}}, "search": "12 relaxations at neighbouring places, 12 NEBs and 12 saddles", "ionising": "It can give electrons to the conduction band. In r²SCAN the lowest such way found has its top 0.05 eV over the start. That is only an upper bound, and has no rate, since the band lies well over its true edge at this k-point.", "hops": "None with a converged saddle and its electrons trapped all the way was found within about 3.5 eV, which doesn't show that there is none.", "notes": ["The search went on past any minimum in which its electrons stayed on the same two metals, or in the same lone pair of a Sn, Sb or Ge, and counted that as its own site."]}], "note_on_the_runs": "A run of rough relaxations has up to four, with the time of all and the steps of the longest.", "run_times": ["rough r²SCAN relaxations of a search, in our DFT code, 18 runs (151 atoms): 312 to 1,734 s each on 4 vCPUs (AMD EPYC, AMD EPYC 9755, Intel Xeon).", "rough r²SCAN bands, with their saddles and descents, in our DFT code, 132 runs (151 atoms): 179 to 6,123 s each on 4 vCPUs (AMD EPYC, AMD EPYC 9755, Intel Xeon).", "r²SCAN saddle search and single point, in our DFT code, 4 runs (151 atoms): 214 to 321 s each on 8 vCPUs (AMD EPYC, Intel Xeon).", "single points in HSE06, DD-PBE0, HISS, with the search for lower states, in our DFT code, 6 runs (151 atoms): 38 to 65 s each on one H100.", "HSE06 saddle search and single point, in our DFT code, 3 runs (151 atoms): 34 to 45 s each on one H100.", "r²SCAN relaxation and single point, in our DFT code, 3 runs (151 atoms): 205 to 389 s each on 8 vCPUs (Intel Xeon).", "HSE06 relaxation and single point, in our DFT code, 3 runs (151 atoms): 21 to 25 s each on one H100.", "the whole cell's rough r²SCAN force constants, by finite differences, in our DFT code, 5 runs (151 atoms): 133 to 156 s each on one H100.", "single point with r²SCAN, then the RPA, in our DFT code, 2 runs (151 atoms): 76 to 80 s each on one H100.", "single points in r²SCAN, HSE06, DD-PBE0, HISS, with the search for lower states, in our DFT code, 2 runs (151 atoms): 52 to 54 s each on one H100."]}